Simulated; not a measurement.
{"subject": "Segregation of W to the coincidence interface of Cu(111) with Ta-terminated trigonal Ta2N(0001)", "series": ["Guests at the coincidence interface of Cu(111) with Ta-terminated trigonal Ta2N(0001), in which the guest changes", "W at the interfaces of Cu (fcc), in which the other material or the faces that meet changes"], "method": "Plane-wave PAW r²SCAN, at a cutoff of 510 eV, with no spin–orbit coupling, zero-point energy or entropy. The periodic cell has 145 sites and one guest for every 0.72 nm² of the interface, 9.1 Å from its images. Its size is fixed, and its second interface, whose atoms are held, is 14.7 Å away across the Cu. The learned potential PET-MAD proposed forms at the interface from 25 starts. r²SCAN relaxed 6 of those forms, mostly the likeliest to be lowest. The perfect crystal, in a cell of 108 sites, was searched likewise. The starts had the guest both on sites and in holes, and an atom that it replaces goes to the perfect crystal. A guest beside a vacancy wasn't tried, and a large one may lie lower there. Nor was it tried on the sites of the Ta2N or inside that, where it may lie lower. Relaxations ran to 0.015 eV/Å, looser than the program's default, on 6 k-points with a Gaussian smearing of 0.25 eV. Each energy is a single point on 34 k-points, at a smearing of 0.15 eV, with a search for lower electronic states, extrapolated to no smearing. In those the program solves a few k-points and interpolates to the rest, which isn't its default, and the search's trials take a coarser mesh. The other cells' meshes are about as dense. The other methods are such single points on r²SCAN's lowest structures, scaled to their own volume of Cu: PBEsol (480 eV, lengths × 0.9964) and RPBE (480 eV, lengths × 1.0269). Neighbours are an element's atoms up to 1.25 times as far as its nearest. A segregation energy is a form's energy less that of the guest's lowest form in the perfect crystal, so a negative one means that the interface binds it. Whether the guest would dissolve or precipitate isn't tested.", "known_errors": "In our tests on 6 cases at interfaces, twice the area moved the lowest segregation energy by 0.04 eV on average (8% of the mean size, and at most 0.11 eV), and the change in the work of separation by 0.07 eV on average (8% of the mean size, and at most 0.18 eV). Harder searches on other potentials found a form over 0.05 eV lower, in the bulk or at the interface, in none of 20 random cases, and on the faces in 4 of 20. None of those tests had a compound wire or SiO2. ", "lab_check": "Too few measurements could be compared to pass or fail our segregation energies at interfaces. Against the only one, a loosely measured enthalpy at Al's interface with Al₂O₃, r²SCAN bound the guest too weakly, by 57% of the measured size.", "clean_interface": {"method": "r²SCAN", "surface_cells_of_wire_and_partner": [13, 9], "angle_between_their_shortest_lattice_vectors_deg": 13.9, "wire_strain_percent": 0, "partner_principal_strains_percent": [-1.2, -1.2], "wire_thickness_A": 14.7, "partner_thickness_A": 9.8, "wire_atoms_in_a_full_layer": 13, "wire_atoms_added_at_the_interface": 0, "wires_outer_layers": [{"atoms": 13, "spacing_from_the_partners_first_layer_A": 2.23}], "pairs_across_the_interface": {"Cu-N": {"shortest_A": 3.5}, "Cu-Ta": {"shortest_A": 2.48, "within_3.62_A": {"pairs_per_nm2": 51.4, "mean_A": 2.85}}}, "work_of_separation_J_m2": 3.96, "work_of_parting_one_layer_within_the_wire_J_m2": 2.92, "found_by": "learned potentials' searches over translations and the number of the wire's atoms, with the lowest forms relaxed in r²SCAN. The orientation and termination were chosen, and the interface was kept sharp."}, "in_the_perfect_crystal": [{"form": "in place of Cu", "r²SCAN": {"site_without_the_guest": {"neighbours": "12 Cu at a mean 2.53 Å", "Voronoi_volume_A3": 11.4}, "guest_to_neighbours_A": {"Cu": [2.57, 2.57, 2.57, 2.57, 2.57, 2.57, 2.57, 2.57, 2.57, 2.57, 2.57, 2.57]}, "guest_Voronoi_volume_A3": 12.0, "largest_move_of_the_host_A": 0.04, "guest_Bader_charge_e": 0.57}}], "at_the_interface": [{"form": "in place of Cu, 1.1 Å from the plane", "such_places_per_nm2": 4.17, "r²SCAN": {"site_without_the_guest": {"neighbours": "8 Cu at a mean 2.52 Å and 3 Ta at a mean 2.82 Å", "Voronoi_volume_A3": 12.5}, "guest_to_neighbours_A": {"Cu": [2.48, 2.54, 2.58, 2.62, 2.64, 2.64, 2.64, 2.72, 2.82], "Ta": [2.66, 2.71, 2.95]}, "guest_Voronoi_volume_A3": 13.3, "largest_move_of_the_host_A": 0.17, "guest_Bader_charge_e": -0.03, "segregation_energy_eV": -1.13}}, {"form": "in place of Cu, 1.1 Å from the plane (the roomiest site)", "such_places_per_nm2": 4.17, "r²SCAN": {"site_without_the_guest": {"neighbours": "9 Cu at a mean 2.56 Å and 2 Ta at a mean 2.74 Å", "Voronoi_volume_A3": 12.6}, "guest_to_neighbours_A": {"Cu": [2.51, 2.53, 2.55, 2.55, 2.59, 2.6, 2.62, 2.75, 2.9], "Ta": [2.57, 2.86, 3.13]}, "guest_Voronoi_volume_A3": 13.3, "largest_move_of_the_host_A": 0.19, "guest_Bader_charge_e": 0.1, "segregation_energy_eV": -1.06}}, {"form": "in place of Cu, 1.1 Å from the plane", "such_places_per_nm2": 4.17, "r²SCAN": {"site_without_the_guest": {"neighbours": "9 Cu at a mean 2.57 Å and 2 Ta at a mean 2.71 Å", "Voronoi_volume_A3": 12.6}, "guest_to_neighbours_A": {"Cu": [2.51, 2.52, 2.55, 2.55, 2.57, 2.58, 2.69, 2.78, 2.87], "Ta": [2.57, 2.82]}, "guest_Voronoi_volume_A3": 13.4, "largest_move_of_the_host_A": 0.19, "guest_Bader_charge_e": 0.14, "segregation_energy_eV": -0.98}}, {"form": "in place of Cu, 1.0 Å from the plane", "such_places_per_nm2": 4.17, "r²SCAN": {"site_without_the_guest": {"neighbours": "8 Cu at a mean 2.52 Å and 3 Ta at a mean 2.79 Å", "Voronoi_volume_A3": 12.6}, "guest_to_neighbours_A": {"Cu": [2.51, 2.53, 2.59, 2.61, 2.63, 2.64, 2.64, 2.7, 2.82], "Ta": [2.67, 2.69, 3.05]}, "guest_Voronoi_volume_A3": 13.3, "largest_move_of_the_host_A": 0.25, "guest_Bader_charge_e": 0.09, "segregation_energy_eV": -0.96}}, {"form": "in place of Cu, 1.1 Å from the plane (the tightest site)", "such_places_per_nm2": 1.39, "r²SCAN": {"site_without_the_guest": {"neighbours": "9 Cu at a mean 2.44 Å and 1 Ta at a mean 2.48 Å", "Voronoi_volume_A3": 11.2}, "guest_off_that_site_A": 1.06, "guest_to_neighbours_A": {"Cu": [2.5, 2.53, 2.53, 2.56, 2.56, 2.57, 2.61, 2.81, 2.87], "Ta": [2.54, 2.97]}, "guest_Voronoi_volume_A3": 13.3, "largest_move_of_the_host_A": 1.05, "guest_Bader_charge_e": 0.19, "segregation_energy_eV": -0.58}}, {"form": "in place of Cu, 3.1 Å from the plane", "such_places_per_nm2": 1.39, "r²SCAN": {"site_without_the_guest": {"neighbours": "12 Cu at a mean 2.55 Å", "Voronoi_volume_A3": 11.8}, "guest_to_neighbours_A": {"Cu": [2.56, 2.56, 2.56, 2.59, 2.59, 2.59, 2.59, 2.59, 2.59, 2.6, 2.61, 2.61]}, "guest_Voronoi_volume_A3": 12.2, "largest_move_of_the_host_A": 0.05, "guest_Bader_charge_e": 0.58, "segregation_energy_eV": -0.39}}], "lowest_form": {"segregation_energy_eV": {"r²SCAN": -1.13, "PBEsol": -0.98, "RPBE": -1.12}, "agreement": "The methods agree on the sign. In r²SCAN, PBEsol and RPBE the interface binds the guest. They span 0.15 eV, or 13% of the largest."}, "cohesion": {"method": "The cell is parted between its two materials by 13 Å of vacuum, with a dipole correction, and relaxed. The change in the work of separation is the guest's energy on the faces less that in its lowest form at the interface (Rice and Wang's measure), so a positive one strengthens it and a negative one embrittles it. This is ideal brittle parting, with no plasticity, and it matters only as far as the guest gathers there. r²SCAN relaxed 5 of the potential's forms on the faces. The two materials stay joined at the cell's second interface.", "lab_check": "This sort missed its lab check, of the sign of a guest's effect on adhesion. With the guest in the lowest form that counted on either face, r²SCAN (in some cases r²SCAN+rVV10) had the right sign in 12 of 13 cases where it lowers a measured adhesion, and in 6 of 11 where it raises one (3 of 11 before we found values on oxides' faces unsound, and stopped counting them). With the guest kept on the wire's face those were 9 of 13 and 9 of 11. Most of the measurements are loose, and a bare face can be far more reactive than a real one.", "doubts": ["Some of these results are doubtful; see the notes after them."], "with_the_guest_on_the_face_of_the_wire": {"form": "in place of Cu, 1.9 Å beneath the outermost plane of the face of Cu", "r²SCAN": {"site_without_the_guest": {"neighbours": "12 Cu at a mean 2.52 Å", "Voronoi_volume_A3": 11.3}, "guest_to_neighbours_A": {"Cu": [2.52, 2.52, 2.53, 2.56, 2.56, 2.56, 2.57, 2.57, 2.57, 2.62, 2.63, 2.63]}, "guest_Voronoi_volume_A3": 12.0, "largest_move_of_the_host_A": 0.14, "guest_Bader_charge_e": 0.62, "change_in_work_function_eV": -0.03, "segregation_energy_eV": -0.19}, "change_in_work_of_separation_eV_per_guest": {"r²SCAN": 0.95, "PBEsol": 0.8, "RPBE": 0.97}, "at_this_coverage": {"r²SCAN": {"J_m2": 0.21, "percent_of_the_clean_work": 5.3}}, "agreement": "The methods agree on the sign. In r²SCAN, PBEsol and RPBE it raises the work of this parting, which isn't the easiest. They span 0.17 eV, or 18% of the largest."}, "with_the_guest_on_the_face_of_the_other_material": {"form": "added, 2.0 Å beyond the outermost plane of the face of Ta2N", "r²SCAN": {"guest_to_neighbours_A": {"Ta": [2.56, 2.56, 2.56]}, "largest_move_of_the_host_A": 0.09, "guest_Bader_charge_e": -0.62, "change_in_work_function_eV": -0.88, "segregation_energy_eV": -0.48}, "change_in_work_of_separation_eV_per_guest": {"r²SCAN": 0.66, "PBEsol": 0.82}, "at_this_coverage": {"r²SCAN": {"J_m2": 0.15, "percent_of_the_clean_work": 3.7}}}, "notes_on_the_results": {"doubts": ["The clean Cu parts more easily within itself, so this isn't where the joint would break, and its own atoms may also gain by staying on the other face."]}}, "structure": {"about": "The lowest form at the interface, relaxed in r²SCAN, in Å, from the guest outwards. The interface is normal to z.", "cell": [[8.849, 2.19, 0.0], [-6.321, 6.569, 0.0], [0.0, 0.0, 24.458]], "atoms": "W 0.00 0.00 0.00; Cu 1.10 -2.22 -0.07; Cu -2.53 -0.15 -0.19; Cu 2.55 0.36 -0.16; Cu 1.11 2.38 -0.06; Cu -1.47 2.19 -0.07; Cu 1.15 0.83 -2.23; Cu -0.15 -1.45 -2.21; Ta -0.15 1.53 2.18; Ta -0.98 -1.36 2.12; Cu -1.37 0.78 -2.21; Cu -1.47 -2.41 -0.15; Ta 1.94 -0.70 2.11; Cu 2.34 -1.34 -2.22; Cu -0.15 2.94 -2.21; N -1.43 0.31 3.45; Cu -2.60 -1.43 -2.35; Ta -3.11 0.81 2.13; N 1.55 1.02 3.43; N 0.69 -1.88 3.44; Cu 3.49 -1.91 -0.13; Ta 2.78 2.27 2.14; Cu 1.14 -3.61 -2.16; Ta 1.13 -3.61 2.18; Cu 2.44 2.95 -2.17; Cu 3.68 0.83 -2.34; Cu -3.84 2.31 -0.04; Cu 1.13 -0.67 -4.29; Cu -3.85 0.81 -2.23; Cu -1.41 -3.69 -2.22; Cu -0.13 1.51 -4.29; Cu -2.66 3.02 -2.17; Cu -1.37 -0.66 -4.32; Ta 0.28 -0.18 4.71; N -0.57 3.27 3.45; N -2.29 -2.61 3.42; Cu -4.92 0.13 -0.14; Cu 4.96 0.05 -0.46; N 3.66 -1.15 3.41; Cu -0.13 -2.88 -4.28; Cu 2.40 1.52 -4.32; Cu -2.65 1.53 -4.29; Ta 4.89 0.06 2.04; Ta 4.07 -2.89 2.14; Ta -1.83 2.02 4.72; Ta -2.68 -0.91 4.70; N -3.51 2.50 3.46; N -4.36 -0.44 3.41; Ta 1.11 2.74 4.72; Cu 4.90 -1.43 -2.34; Cu 2.40 -2.87 -4.26; Ta -0.57 -3.09 4.71; Cu 3.65 -0.68 -4.32; Ta 3.23 0.55 4.70; Cu 1.14 3.68 -4.28; Ta 2.39 -2.36 4.72; Cu -2.64 -2.88 -4.32; Cu -1.39 3.68 -4.31; Cu -3.90 -0.66 -4.33; Cu 5.91 -2.20 -0.15; Cu -0.12 0.05 -6.36; Cu -6.40 2.15 -0.03; Cu 2.40 0.05 -6.36; Cu 1.14 -2.14 -6.36; Cu 1.13 2.25 -6.35; Ta -4.78 1.28 4.71; Cu -1.38 -2.14 -6.36; Cu -1.40 2.24 -6.35; Cu -5.18 1.52 -4.27; Cu -2.66 0.06 -6.36; Ta -0.14 1.52 7.09; Ta -0.99 -1.40 7.07; Ta 5.32 -1.63 4.71; Ta 1.97 -0.66 7.07; N -6.47 1.76 3.46; Cu 3.66 -2.14 -6.36; Ta 7.05 -2.11 2.14; Ta -3.09 0.79 7.07; Cu -3.93 2.25 -6.36; Ta 2.81 2.25 7.06; Ta 1.12 -3.59 7.06; Cu 4.93 0.05 -6.35; Cu -5.18 0.07 -6.36; N -1.38 0.30 8.36; Cu 1.15 0.78 -8.39; Cu -1.41 0.78 -8.39; Cu -0.13 -1.42 -8.42; N 0.70 -1.88 8.32; N 1.53 1.05 8.36; Ta 4.92 0.06 7.06; Ta 4.08 -2.86 7.07; Cu 2.40 -1.40 -8.44; Cu -0.13 2.99 -8.39; Cu -2.67 -1.42 -8.41; N -0.57 3.21 8.36; N -2.25 -2.62 8.33; Cu 6.20 -2.13 -6.35; N 3.65 -1.15 8.33; Cu 3.68 0.79 -8.41; Cu 2.41 2.98 -8.42; Cu 1.13 -3.59 -8.47; Cu -1.40 -3.59 -8.44; Cu -2.67 2.99 -8.42; Cu -6.45 2.25 -6.36; Cu -3.92 0.79 -8.44; N -3.51 2.49 8.32; N -4.35 -0.42 8.33; Ta 0.33 -0.21 9.68; Cu 4.92 -1.38 -8.41; Ta -2.67 -0.93 9.62; Ta -1.88 1.98 9.68; Ta -0.55 -3.10 9.63; Ta 1.13 2.79 9.68; Ta 3.24 0.55 9.62; Ta 7.02 -2.13 7.06; Ta 2.38 -2.38 9.63; Cu -0.13 1.52 -10.35; Cu 1.07 -0.68 -10.47; Cu -1.47 -0.68 -10.42; N -6.46 1.76 8.32; Cu 2.44 1.47 -10.42; Ta -4.78 1.29 9.63; Cu -2.64 1.58 -10.47; Cu -0.17 -2.90 -10.55; Ta 5.33 -1.63 9.62; Cu 3.66 -0.65 -10.51; Cu 1.17 3.66 -10.47; Cu 2.38 -2.80 -10.55; Cu -2.68 -2.87 -10.51; Cu -3.91 -0.68 -10.51; Cu -5.14 1.51 -10.55; Cu 4.94 -2.79 -10.42; Cu 0.92 -2.14 11.81; Cu -0.37 0.13 12.06; Cu 2.26 -0.15 11.89; Cu -1.52 -2.02 11.85; Cu -2.78 0.28 11.89; Cu 1.18 2.01 12.06; Cu -1.23 2.42 12.06; Cu 3.80 -2.08 11.85; Cu -3.85 2.43 11.81; Cu 4.92 0.06 11.81; Cu -5.23 -0.09 11.85; Cu -6.35 2.08 11.81; Cu 6.42 -2.14 11.89"}, "run_times": ["relaxations with the learned potential PET-MAD, which propose the guest's sites, 3 runs (108 to 145 atoms): 102 to 325 s each on 16 vCPUs (AMD EPYC, Intel Xeon).", "r²SCAN relaxation, 4 runs (108 to 109 atoms): 95 to 2,193 s each on 8 vCPUs (AMD EPYC, Intel Xeon).", "r²SCAN single point, with a search for lower electronic states, in the DFT code, 2 runs (108 to 145 atoms): 36 to 105 s each on one H200.", "r²SCAN single point, with a search for lower electronic states, in the DFT code, 2 runs (108 to 145 atoms): 615 to 1,679 s each on 16 vCPUs (AMD EPYC, Intel Xeon).", "PBEsol stresses of the perfect crystal, for its lattice, in the DFT code (1 atoms): 4 s on 16 vCPUs (AMD EPYC).", "PBEsol single point, with a search for lower electronic states, in the DFT code, 2 runs (108 to 145 atoms): 392 to 1,084 s each on 16 vCPUs (AMD EPYC, Intel Xeon).", "PBEsol single point, with a search for lower electronic states, in the DFT code, 2 runs (108 to 145 atoms): 22 to 41 s each on one H200.", "RPBE stresses of the perfect crystal, for its lattice, in the DFT code (1 atoms): 5 s on 16 vCPUs (AMD EPYC).", "RPBE single point, with a search for lower electronic states, in the DFT code, 2 runs (108 to 145 atoms): 699 to 978 s each on 16 vCPUs (AMD EPYC, Intel Xeon).", "RPBE single point, with a search for lower electronic states, in the DFT code, 5 runs (108 to 146 atoms): 30 to 59 s each on one H100.", "r²SCAN relaxation, in which at least one calculation stopped for want of memory: 472 s on 8 vCPUs (AMD EPYC).", "r²SCAN relaxation, 2 runs (145 atoms): 14 to 30 s each on one H200.", "r²SCAN relaxation, 5 runs (145 atoms): 698 to 1,181 s each on 16 vCPUs (AMD EPYC, Intel Xeon 6975P-C).", "r²SCAN relaxation, in which at least one calculation stopped for want of memory, 2 runs: 1,087 to 1,222 s each on 16 vCPUs (AMD EPYC, Intel Xeon 6975P-C).", "r²SCAN relaxation, 2 runs (145 atoms): 501 to 697 s each on 32 vCPUs (AMD EPYC, Intel Xeon).", "r²SCAN relaxation, 7 runs (145 to 146 atoms): 19 to 54 s each on one H100.", "r²SCAN single point, with a search for lower electronic states, in the DFT code, 9 runs (145 to 146 atoms): 41 to 74 s each on one H100.", "PBEsol single point, with a search for lower electronic states, in the DFT code, 4 runs (145 to 146 atoms): 42 to 45 s each on one H100.", "RPBE single point, with a search for lower electronic states, in the DFT code (145 atoms): 56 s on one H200."]}